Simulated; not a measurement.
{"formula": "Na2CS3", "space_group": "C2/c", "property": "Seebeck coefficient against doping and temperature", "of": {"carriers": "electrons"}, "method": {"name": "Boltzmann equation at a constant relaxation time, on r²SCAN's bands with spin–orbit coupling", "program": "The DFT code and BoltzTraP2 26.3.1", "known_error": "In our only tests with gaps over 1 eV in r²SCAN, on three oxides and TiCoSb, whose gaps reach 2.2 eV, it fell short of all 14 measured coefficients, typically by a third."}, "notes": ["BoltzTraP2 interpolated the bands from 216 k-points that symmetry leaves distinct, and misses further points near the edges by about 1 meV.", "Each mass is that of one parabolic band with as many electrons and the same conductivity or Seebeck coefficient.", "The values without an axis are for grains of all orientations side by side. In so low a symmetry the axes are the conductivity's principal ones, which are found anew at each doping and temperature.", "While one sign of carrier conducts, the coefficient depends on how the relaxation time changes with energy, and not on its length. The second set of values has scattering in proportion to the density of states, which in doped crystals missed measurements by more, nearly always falling short, and sometimes had the wrong sign.", "The highest power factor is sought among the dopings of 10¹⁷ to 10²¹ per cm³ that give the coefficient the carriers' own sign, and leave the Fermi level within 0.5 eV of the gap.", "Doping only moves the Fermi level in the static crystal's bands, which is crude at 10²¹ per cm³. Phonon drag and polarons are left out, and whether the crystal can be so doped or so heated isn't calculated.", "The remaining notes are on the crystal's structure and ground state.", "The gap in r²SCAN is typically 20 to 30% too narrow, by our tests."], "structure": {"cell": {"a": 10.006, "b": 6.329, "c": 8.511, "beta": 107.14}, "sites": [["Na", "8f", 0.1293, 0.2013, 0.108], ["C", "4e", 0, 0.5886, 0.25], ["S", "4e", 0, 0.8607, 0.25], ["S", "8f", 0.132, 0.4512, 0.3873]], "relaxed_in": "r²SCAN", "starting_structure": "a calculated one from the Materials Project"}, "values": {"net_doping_per_cm3": [1e+18, 1e+19, 1e+20, 1e+21], "seebeck_coefficient_microvolt_per_K": {"300 K": [-561, -364, -177, -45], "600 K": [-645, -447, -252, -86], "900 K": [-689, -494, -297, -117]}, "seebeck_coefficient_with_scattering_by_density_of_states_microvolt_per_K": {"300 K": [-504, -309, -133, -25], "600 K": [-598, -400, -208, -52], "900 K": [-645, -448, -253, -75]}, "seebeck_coefficient_by_axis_microvolt_per_K": {"best conducting": {"300 K": [-564, -367, -181, -43], "600 K": [-647, -449, -254, -82], "900 K": [-688, -493, -296, -111]}, "second": {"300 K": [-562, -364, -175, -45], "600 K": [-640, -442, -247, -87], "900 K": [-687, -491, -295, -120]}, "third": {"300 K": [-549, -353, -170, -52], "600 K": [-648, -450, -257, -96], "900 K": [-700, -503, -307, -126]}}, "conductivity_over_relaxation_time_1e18_per_ohm_m_s": {"300 K": [0.028, 0.28, 2.7, 21], "600 K": [0.025, 0.25, 2.4, 20], "900 K": [0.022, 0.22, 2.2, 18]}, "conductivity_over_relaxation_time_by_axis_1e18_per_ohm_m_s": {"best conducting": {"300 K": [0.037, 0.37, 3.7, 30], "600 K": [0.034, 0.34, 3.3, 28], "900 K": [0.03, 0.3, 3.0, 25]}, "second": {"300 K": [0.035, 0.35, 3.4, 24], "600 K": [0.03, 0.3, 2.9, 23], "900 K": [0.026, 0.26, 2.5, 21]}, "third": {"300 K": [0.013, 0.13, 1.2, 9.5], "600 K": [0.011, 0.11, 1.1, 9.3], "900 K": [0.01, 0.099, 0.98, 8.7]}}, "undoped_seebeck_coefficient_microvolt_per_K": {"900 K": -203}, "undoped_seebeck_coefficient_with_scattering_by_density_of_states_microvolt_per_K": {"900 K": -516}, "undoped_seebeck_coefficient_by_axis_microvolt_per_K": {"best conducting": {"900 K": -49}, "second": {"900 K": -237}, "third": {"900 K": -854}}, "undoped_conductivity_over_relaxation_time_1e18_per_ohm_m_s": {"900 K": 0.0016}, "undoped_conductivity_over_relaxation_time_by_axis_1e18_per_ohm_m_s": {"best conducting": {"900 K": 0.0025}, "second": {"900 K": 0.0018}, "third": {"900 K": 0.0005}}, "undoped_carriers_of_each_sign_per_cm3": {"900 K": 4.5e+16}, "fermi_level_above_the_conduction_band_bottom_eV": {"300 K": [-0.1, -0.04, 0.03, 0.19], "600 K": [-0.27, -0.15, -0.02, 0.18], "900 K": [-0.45, -0.27, -0.08, 0.16]}, "conductivity_mass_in_electron_masses": {"300 K": [1.0, 1.0, 1.0, 1.3], "600 K": [1.1, 1.1, 1.2, 1.4], "900 K": [1.3, 1.3, 1.3, 1.5]}, "seebeck_mass_in_electron_masses": {"300 K": [1.7, 1.7, 1.7, 1.5], "600 K": [1.6, 1.6, 1.6, 1.5], "900 K": [1.6, 1.6, 1.5, 1.4]}, "highest_power_factor_over_relaxation_time_1e10_W_per_m_K2_s": {"300 K": 8.7, "600 K": 19, "900 K": 28}, "doping_at_that_power_factor_per_cm3": {"300 K": 1e+20, "600 K": 3e+20, "900 K": 5e+20}, "seebeck_coefficient_at_that_power_factor_microvolt_per_K": {"300 K": -154, "600 K": -161, "900 K": -167}, "gap_of_these_bands_eV": 1.47}, "ground_state": {"method": "r²SCAN", "program": "dft", "energy_above_hull_meV_per_atom": 98, "magnetic_order": "none"}, "notes_on_the_results": {"notes": ["The bands have a gap of 1.47 eV, against a gap of 1.47 eV without spin–orbit coupling.", "Within 0.3 eV of their bottom, the conduction bands have minima at a point near k = (0.78, 0, −0.56) (2 valleys). Here k is in the reciprocal axes of the conventional cell. Valleys with a barrier of under 15 meV between them count as one.", "The undoped values hang on the gap, and the coefficient above all on the assumption that electrons and holes have the same relaxation time. At 900 K they hold only for a perfect crystal, since a real one's defects can outnumber so few carriers. At 300 and 600 K the gap is too wide for the sums to give them."]}, "run_times": {"this_property": ["r²SCAN+SOC single point with band energies, 3 runs (12 atoms, 42 k-points): from 8 s (bands at 5 k-points) to 89 s (bands at 196 k-points) on 16 vCPUs (Intel Xeon), summing to 1.9 min.", "BoltzTraP2, band interpolation and Boltzmann transport (12 atoms, 7 bands, 216 irreducible k-points): 5 s on 4 vCPUs (AMD EPYC).", "BoltzTraP2, band interpolation and search for valleys (12 atoms, 7 bands, 216 irreducible k-points): 4 s on 4 vCPUs (AMD EPYC).", "Together these used 32 vCPU-minutes."]}}